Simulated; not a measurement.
{"formula": "C16H14N4O2S", "space_group": "P-1", "property": "Bader charges", "method": {"name": "r²SCAN+rVV10, with Bader's analysis of the density", "program": "our DFT code", "known_error": "In our tests on over 100 crystals, our DFT code's and VASP's mean charges of an element differed by 0.01 e in the median, and by about 0.3 e at most, in perchlorates, where our DFT code's match a calculation with all the electrons."}, "notes": ["Sites are numbered by element in the order of the structure's list, and are given only where an element's atoms differ by 0.05 e or more.", "A Bader charge is not an oxidation state: in a salt it's usually smaller, and in an alloy it also counts how the atoms share the space.", "Our own script averages the atoms' charges, and gives any maximum of the density on a bond between two like atoms of a non-metal or metalloid to those atoms.", "The remaining notes are on the crystal's structure and ground state.", "In a crystal of molecules, the gap in r²SCAN+rVV10 was typically 35 to 45% narrower than by G₀W₀ in our tests."], "caution": "The crystal's structure or ground state is in some doubt; see the notes after the results.", "structure": {"cell": {"a": 6.71, "b": 7.667, "c": 14.021, "alpha": 97.39, "beta": 101.31, "gamma": 98.54}, "sites": [["C", "2i", 0.1147, 0.2066, 0.474], ["C", "2i", 0.1191, 0.8916, 0.1704], ["C", "2i", 0.2008, 0.3486, 0.3333], ["C", "2i", 0.1929, 0.3672, 0.4326], ["C", "2i", 0.2594, 0.5478, 0.0448], ["C", "2i", 0.2734, 0.4955, 0.2936], ["C", "2i", 0.2565, 0.5362, 0.4908], ["C", "2i", 0.2512, 0.5144, 0.8673], ["C", "2i", 0.265, 0.6269, 0.9563], ["C", "2i", 0.2797, 0.6248, 0.1418], ["C", "2i", 0.2582, 0.5848, 0.7817], ["C", "2i", 0.2886, 0.8116, 0.9571], ["C", "2i", 0.2806, 0.7685, 0.7829], ["C", "2i", 0.2965, 0.8813, 0.871], ["C", "2i", 0.3323, 0.6836, 0.4522], ["C", "2i", 0.3437, 0.6627, 0.3537], ["H", "2i", 0.035, 0.8632, 0.5709], ["H", "2i", 0.023, 0.8283, 0.0988], ["H", "2i", 0.0282, 0.8771, 0.2266], ["H", "2i", 0.0994, 0.2417, 0.5497], ["H", "2i", 0.1462, 0.2207, 0.286], ["H", "2i", 0.1727, 0.0318, 0.1683], ["H", "2i", 0.2201, 0.1108, 0.4725], ["H", "2i", 0.2397, 0.372, 0.8664], ["H", "2i", 0.2487, 0.5524, 0.5679], ["H", "2i", 0.2479, 0.4941, 0.7141], ["H", "2i", 0.3034, 0.9026, 0.0249], ["H", "2i", 0.2878, 0.8236, 0.716], ["H", "2i", 0.3163, 1.0249, 0.8732], ["H", "2i", 0.3853, 0.8132, 0.4985], ["O", "2i", 0.3469, 0.1845, 0.7099], ["O", "2i", 0.4208, 1.0064, 0.3508], ["N", "2i", 0.2419, 0.3282, 0.1307], ["N", "2i", 0.2348, 0.3668, 0.043], ["N", "2i", 0.2679, 0.4843, 0.1927], ["N", "2i", 0.2995, 0.8001, 0.1887], ["S", "2i", 0.4499, 0.8394, 0.3011]], "relaxed_in": "r²SCAN+rVV10", "starting_structure": "a measured one from the Crystallography Open Database"}, "values": {"mean_charges_e": {"C": 0.1, "H": 0.07, "O": -1.37, "N": -0.75, "S": 3.16}, "charges_of_unlike_sites_e": {"C1": -0.02, "C2": 0.25, "C3": 0.03, "C4": 0.01, "C5": 0.49, "C6": 0.38, "C7": -0.01, "C8": -0.04, "C9": 0.01, "C10": 0.86, "C11": -0.04, "C12": -0.02, "C13": -0.04, "C14": -0.03, "C15": 0.0, "C16": -0.21, "H1": 0.03, "H2": 0.1, "H3": 0.05, "H4": 0.04, "H5": 0.1, "H6": 0.1, "H7": 0.05, "H8": 0.07, "H9": 0.06, "H10": 0.04, "H11": 0.06, "H12": 0.05, "H13": 0.06, "H14": 0.11, "N1": -0.07, "N2": -0.59, "N3": -0.93, "N4": -1.39}, "mean_basin_volumes_Å3": {"C": 10.0, "H": 6.4, "O": 18.2, "N": 12.1, "S": 5.6}}, "ground_state": {"method": "r²SCAN+rVV10", "program": "our DFT code", "energy_above_hull_meV_per_atom": 274, "magnetic_order": "none"}, "notes_on_the_results": {"notes": ["The remaining notes are on the crystal's structure and ground state.", "Its volume ends 7% smaller and its cell's a ends 6% shorter than in the measured structure from which it began. The calculation leaves out thermal and zero-point expansion."]}, "run_times": {"this_property": ["Our DFT code, r²SCAN+rVV10 single point with Bader charges (74 atoms, 72 k-points): 1.7 min on 16 vCPUs (Intel Xeon)."]}}